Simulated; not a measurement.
{"formula": "La2HfPt4Ge3", "space_group": "P-4m2", "property": "Bader charges", "method": {"name": "r²SCAN, with Bader's analysis of the density", "program": "our DFT code", "known_error": "In our tests on over 100 crystals, our DFT code's and VASP's mean charges of an element differed by 0.01 e in the median, and by about 0.3 e at most, in perchlorates, where our DFT code's match a calculation with all the electrons."}, "notes": ["Sites are numbered by element in the order of the structure's list, and are given only where an element's atoms differ by 0.05 e or more.", "A Bader charge is not an oxidation state: in a salt it's usually smaller, and in an alloy it also counts how the atoms share the space.", "Our own script averages the atoms' charges, and gives any maximum of the density on a bond between two like atoms of a non-metal or metalloid to those atoms.", "Electrons between the atoms, as in an electride, count as an atom's unless the density has a maximum there.", "The values leave out spin–orbit coupling."], "structure": {"cell": {"a": 4.369, "c": 10.573}, "sites": [["La", "2g", 0, 0.5, 0.2646], ["Hf", "1a", 0, 0, 0], ["Pt", "1c", 0.5, 0.5, 0.5], ["Pt", "1d", 0, 0, 0.5], ["Pt", "2g", 0, 0.5, 0.8595], ["Ge", "1b", 0.5, 0.5, 0], ["Ge", "2g", 0, 0.5, 0.6258]], "relaxed_in": "r²SCAN", "starting_structure": "a calculated one from the Alexandria database"}, "values": {"mean_charges_e": {"La": 1.61, "Hf": 1.61, "Pt": -1.3, "Ge": 0.12}, "charges_of_unlike_sites_e": {"Pt1": -0.93, "Pt2": -0.9, "Pt3": -1.68, "Ge1": -0.11, "Ge2": 0.23}, "mean_basin_volumes_Å3": {"La": 21.3, "Hf": 14.7, "Pt": 23.8, "Ge": 16.4}}, "ground_state": {"method": "r²SCAN", "program": "our DFT code", "energy_above_hull_meV_per_atom": 99, "magnetic_order": "none"}, "run_times": {"this_property": ["Our DFT code, r²SCAN single point with Bader charges (10 atoms, 432 k-points): 68 s on 4 vCPUs (Intel Xeon)."]}}